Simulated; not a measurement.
{"film": "amorphous In–Ga–Zn oxide (In:Ga:Zn = 4:2:3)", "defect": "an oxygen vacancy", "series": "Oxygen vacancies in amorphous In–Ga–Zn oxide (In:Ga:Zn = 4:2:3), from site to site", "method": "Plane-wave PAW DFT in our DFT code, at the one k-point (¼, ¼, ¼) and at the film's own fixed lattice. r²SCAN found the structures, with the middle of a smooth cutoff at 330 eV in the searches and then at 540 eV. HSE06, DD-PBE0 and HISS are single points at those structures, at 510 eV. DD-PBE0 has 1/ε∞ = 0.267 of exact exchange, by the film's calculated ε∞, and HISS is a double range-separated hybrid. An even number of electrons was relaxed without spin, and then tested for a lower magnetic state in r²SCAN, but in the hybrids only at saddles with a narrow gap. \"HSE06, relaxed\" is no single point, but has each structure converged again in HSE06. At each charge DFT relaxed starting structures about the site, and for a full shell that stayed there a learned potential proposed more. The lowest form at the site was taken, which needn't be the lowest in the cell. Where hops were searched, it then settled, step by step, into any lower minimum that it reaches with its electrons kept, either over less than 0.2 eV or, if that minimum is no hop away, by a way no higher than its lowest hop. Values are for the settled form unless they say otherwise. A vacancy lies at that O site of the perfect film which is left over when all O are matched to those by the least movement, so it can move while trapped electrons stay on some of the same metals. An ionised one often settles at another site, and its main level then includes that move. Annealing, which wasn't done, would let an ionised one find lower sites and the glass close up further about it, and so raise its levels. A formation energy has the Fermi level at the conduction edge, counts O from ½O₂ and H from ½H₂ at rest, and has Kumagai and Oba's correction for a charge's images. A level (q/q′) is the Fermi level at which those charges tie. Levels are counted from the same method's conduction edge in the perfect cell, with its atoms at rest, so a negative one is in the gap and a positive one in the band. That edge is at Γ, from a 2×2×2 mesh. Electrons that spread over more than a quarter of the atoms are the band's, and give no value. Atoms' shares and charges, lengths and harmonic wavenumbers are r²SCAN's. A free energy adds the ideal gas and three modes for each atom that comes or goes, and no other change in the film's vibrations or edges. To see whether the glass itself had relaxed, each full shell's form was undone, with any missing O put back in the best of up to 25 holes. A form one hop away wasn't, and may include such a gain. It's the end of one of the lowest few hops, and others may end lower. In, Ga and Zn count as bonded to O within 2.65, 2.35 and 2.5 Å, and to H within 2.45, 2.2 and 2.25. A bond to O is broken or made if it passes that by 0.15 Å on both sides. Coordinates are in Å from the O, the vacant site, the H or the middle of two H.", "film's_making": "The film is modelled by 6 cubic, periodic and stoichiometric cells of 168 atoms, with no surface and no hydrogen of their own. A learned potential cooled each from a melt, at 10 K/ps from 1,900 to 700 K, at no pressure. 2 more of this film's cells were dropped for beginning to crystallise. r²SCAN relaxed the cells to zero pressure, though a cube keeps a shear stress of about 1 GPa, and aged them: it put a vacancy (neutral, and +2) or a proton at each O, or a hydride beside each metal atom, relaxed, undid that and relaxed again, and kept any form that was over 0.04 eV lower with no O–O or metal–metal bond. A wider search can still find lower ones. A sputtered or ALD film isn't made so, and its structure may differ.", "known_errors": "At 34 sites r²SCAN's search was repeated with twice the effort and another seed. Of their 60 forms, 49 kept their energy within 0.05 eV. Seven came out lower, by up to 0.4 eV (about 30% of r²SCAN's gap), and four higher, by up to 0.75. Forms in five compositions were relaxed again in cells eight times as large, in r²SCAN at the lower cutoff and with no new search. Some bare vacancies then gave their electrons to the band, and fell by 0.4 to 1.5 eV (30% of r²SCAN's gap or more), so the small cell can hold forms that a film wouldn't. They were all three neutral ones whose filled level lay within 0.3 eV of the conduction edge, three of 13 from there to 0.7, and seven of nine at +1 within 0.6, but none of 13 deeper forms. With electrons kept at the defect, 39 levels moved by 0.05 eV (root mean square; 4% of that gap), and 81 formation energies by 0.06, but 20 others, in which more than five atoms move over 0.5 Å, by 0.18 (15%). At the same structures, 16 r²SCAN levels differed in VASP by 0.04 eV, and 40 formation energies by 0.07 (root mean squares; 3 and 5% of the gap). From each method's conduction edge, 29 levels lay on average 0.57 eV higher in r²SCAN than in the RPA with G₀W₀'s edge, and 0.40 higher in HSE06 (19 and 14% of G₀W₀'s gap). DD-PBE0's and HISS's differed from the RPA's by 2 and 5% of it (root mean squares), though their gaps are 17% wider. Where the ionised vacancy barely stays at its site, how far it settles depends on the search. ", "lab_check": "We found no measured thermodynamic level or formation energy of this defect in an amorphous film, so those and their trends with composition are unchecked. In crystalline ZnO, each method makes the vacancy deep, with no stable +1 charge, as is observed. Its filled level's depth there was 32% (1.0 eV) less than its absorption peak's energy in HSE06, which misses our bar of 0.8 eV, and 9 to 11% less in DD-PBE0 and HISS. With no bar set, 53 neutral vacancies' filled levels in amorphous InGaZnO₄ were compared with the mean optical depths of states in two sorts of transistor, which were put down to vacancies only by comparison with DFT. On average HSE06's were 17 and 31% too shallow, DD-PBE0's 36 and 13% too deep, and HISS's within 15%. HSE06's gap of amorphous InGaZnO₄ is 21% under measured ones, and DD-PBE0's and HISS's are 8 to 9% over.", "cell": {"atoms": "In32 Ga16 Zn24 O96", "side_Å": 12.91, "film's_density_g/cm³": 6.04}, "site": "cell 5, site 151 (In2Zn), an O that was chosen at random, apart from its cell's others", "that_O_in_the_perfect_film": {"its_metals_(and_how_many_O_each_has)": "Zn at 1.96 Å (4 O), In at 2.02 Å (5 O), In at 2.08 Å (5 O)", "Bader_charge_e": -1.25, "electron's_potential_energy_over_the_mean_at_O_eV": 0.65, "atoms_within_3.5_Å_xyz": "O 0.00 0.00 0.00; Zn 0.78 1.78 0.22; In -1.85 -0.56 -0.59; In 1.02 -0.42 -1.77; O 2.40 0.99 -0.77; O -0.73 -1.55 -2.25; O -2.62 0.06 1.35; O -0.43 2.87 -0.80; O 2.27 -2.18 -0.08; O 0.32 1.14 -2.99; O 1.50 2.14 1.96; O -1.18 -2.69 1.55; O -2.51 0.96 -2.00; Ga -1.07 2.19 -2.35; In 3.32 -0.43 0.55; O -0.73 0.53 3.33"}, "cell's_gap_eV": {"r²SCAN": 1.12, "HSE06": 2.2, "DD-PBE0": 3.06, "HISS": 3.15, "HSE06, relaxed": 2.27}, "calculated_static_permittivity_in_the_correction": 13.1, "charges": [{"charge": "+2", "starting_structures": "28, of which 15 went to another place or bonding", "has_settled_at_another_O_site": {"its_metals_(and_how_many_O_each_has)": "Ga at 1.81 Å (4 O), Zn at 1.92 Å (4 O), Zn at 1.94 Å (5 O)", "Bader_charge_e": -1.28, "electron's_potential_energy_over_the_mean_at_O_eV": 0.52}, "from_the_chosen_site_Å": 3.01, "film's_change": {"furthest_move": "O by 2.78 Å", "move_over_0.5_Å": "3 O", "bonds_broken": "1 In–O, 1 Ga–O and 1 Zn–O", "bonds_made": "2 In–O, 1 Ga–O and 1 Zn–O"}, "atoms_within_3.5_Å_xyz": "Zn -1.22 1.30 0.94; O -0.05 0.22 2.09; O -1.79 0.69 -0.86; Ga -0.95 -0.73 -1.75; Zn 1.32 -1.29 1.45; O 0.74 -1.38 -1.90; O 0.28 -2.64 0.72; O -2.15 -2.09 -1.28; O -2.79 0.37 1.69; O 1.97 1.11 -2.43; O 2.81 -1.86 0.19", "formation_energy_eV": {"r²SCAN": 1.97, "HSE06": 2.08, "DD-PBE0": 2.83, "HISS": 3.0, "HSE06, relaxed": 2.14}, "of_which_the_images'_correction_in_r²SCAN_eV": 0.45, "formation_energy_at_the_chosen_site,_before_it_settles_eV": {"r²SCAN": 2.89, "HSE06": 3.02, "DD-PBE0": 3.78, "HISS": 4.13, "HSE06, relaxed": 3.09}}, {"charge": "+1", "starting_structures": "3, of which 1 gave electrons to the conduction band", "trapped_electrons": {"of_the_highest_filled_level": "In with 4 O has 21% (and gains 0.34 e), In with 4 O has 10% (and gains 0.20 e)", "closest_of_those_metals": "In–In at 3.09 Å, against 3.10 in the perfect film"}, "film's_change": {"furthest_move": "O by 0.63 Å", "move_over_0.5_Å": "1 O", "bonds_made": "1 Ga–O"}, "trapped_electrons'_Kohn–Sham_level_eV": {"r²SCAN": -0.4, "HSE06": -0.88, "DD-PBE0": -1.64, "HISS": -1.37, "HSE06, relaxed": -0.92}, "formation_energy_eV": {"r²SCAN": 3.15, "HSE06": 3.21, "DD-PBE0": 3.62, "HISS": 4.02, "HSE06, relaxed": 3.23}, "of_which_the_images'_correction_in_r²SCAN_eV": 0.14}, {"charge": "0", "starting_structures": "28", "trapped_electrons": {"of_the_highest_filled_level": "In with 4 O has 22% (and gains 0.69 e), In with 4 O has 9% (and gains 0.30 e), Zn with 3 O has 5% (and gains 0.11 e)", "closest_of_those_metals": "In–In at 2.86 Å, against 3.10 in the perfect film"}, "film's_change": {"furthest_move": "O by 0.38 Å", "bonds_made": "1 Ga–O"}, "atoms_within_3.5_Å_xyz": "In -1.61 -0.46 -0.52; Zn 0.83 1.82 0.24; In 0.94 -0.34 -1.82; O 2.32 0.92 -0.66; O -0.47 2.77 -0.66; O -2.57 0.10 1.38; O -0.68 -1.57 -2.38; O 2.25 -2.20 -0.02; O 0.24 1.28 -2.91; O 1.45 2.14 2.00; O -1.14 -2.66 1.56; O -2.57 0.98 -1.95; O -0.72 0.54 3.33; In 3.37 -0.50 0.58", "trapped_electrons'_Kohn–Sham_level_eV": {"r²SCAN": -0.3, "HSE06": -0.8, "DD-PBE0": -1.55, "HISS": -1.23, "HSE06, relaxed": -0.92}, "formation_energy_eV": {"r²SCAN": 3.11, "HSE06": 2.93, "DD-PBE0": 2.98, "HISS": 3.39, "HSE06, relaxed": 2.92}}], "level_(+2/0)_from_the_conduction_edge_eV": {"r²SCAN": 0.57, "HSE06": 0.42, "DD-PBE0": 0.07, "HISS": 0.19, "HSE06, relaxed": 0.39}, "stable_charge_at_the_conduction_edge,_before_any_hop": {"r²SCAN": "+2", "HSE06": "+2", "DD-PBE0": "+2", "HISS": "+2", "HSE06, relaxed": "+2"}, "those_methods_agree_on_it": true, "levels_with_every_charge_at_the_chosen_site_eV": {"(+2/0)": {"r²SCAN": 0.11, "HSE06": -0.04, "DD-PBE0": -0.4, "HISS": -0.37, "HSE06, relaxed": -0.08}, "(+2/+1)": {"r²SCAN": 0.25, "HSE06": 0.19, "DD-PBE0": -0.16, "HISS": -0.11, "HSE06, relaxed": 0.15}, "(+1/0)": {"r²SCAN": -0.03, "HSE06": -0.28, "DD-PBE0": -0.64, "HISS": -0.63, "HSE06, relaxed": -0.31}}, "correlation_energy_U_there,_the_second_electron's_level_less_the_first's_eV": {"r²SCAN": -0.29, "HSE06": -0.47, "DD-PBE0": -0.48, "HISS": -0.52, "HSE06, relaxed": -0.46}, "notes": ["At charge +1, in r²SCAN, the highest filled level lies over the conduction edge or within 0.6 eV of it, so in a larger cell the band may take its electrons."], "note_on_the_runs": "A run of rough relaxations has up to four, with the time of all and the steps of the longest.", "run_times": ["rough r²SCAN relaxations of a search, in our DFT code, 28 runs (167 to 168 atoms): 48 to 582 s each on 8 vCPUs (AMD EPYC).", "relaxations with a learned potential, and not DFT, 2 runs (167 atoms): 7 to 11 s each on one shared H100.", "r²SCAN relaxation and single point, in our DFT code, 5 runs (167 to 168 atoms): 193 to 319 s each on 8 vCPUs (AMD EPYC).", "single points in HSE06, DD-PBE0, HISS, with the search for lower states, in our DFT code, 5 runs (167 to 168 atoms): 42 to 133 s each on one H200.", "HSE06 relaxation and single point, in our DFT code, 5 runs (167 to 168 atoms): 20 to 55 s each on one H200.", "rough r²SCAN relaxations of a search, in our DFT code (167 atoms): 171 s on 4 vCPUs (AMD EPYC).", "the molecule O₂ in each method, in our DFT code (2 atoms): 291 s on 8 vCPUs (AMD EPYC).", "r²SCAN force constants by finite differences, in our DFT code (168 atoms): 200 s on 8 vCPUs (AMD EPYC).", "single points in r²SCAN, HSE06, DD-PBE0, HISS, with the search for lower states, in our DFT code (168 atoms): 124 s on one H200.", "single points in HSE06, with the search for lower states, in our DFT code (168 atoms): 43 s on one H200."]}